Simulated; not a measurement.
{"formula": "ScSiTe3", "space_group": "P-31m", "property": "doping limits", "method": {"name": "r²SCAN+rVV10 supercells of the charged native defects, at one k-point, corrected for their size, and set against HSE06's band edges", "program": "VASP 6.6.1, with our DFT code for the band edges and the permittivity, and pydefect 0.10.1 for the correction", "known_error": "Where two crystals' limits differed by 0.75 eV or more, the one with the lower value had reached the higher measured carrier density in 26 of 26 p-type pairs, mostly against three oxides, and 36 of 47 n-type ones, and in wide gaps the limits can be too hopeful by 0.7 eV or more."}, "notes": ["The limits are from vacancies of Sc, Si and Te; the vacancy of a whole Si₂Te₆ group; interstitial Sc, Si and Te; the antisites Sc on Si, Sc on Te, Si on Sc, Si on Te, Te on Sc and Te on Si. Net charges are in brackets, with any spin. The elements' usual charges are no guide here, so each is taken with its electrons paired at growing charges of both signs, up to one that is too great for it, and beyond 4 only as far as its ions' full charges lead. One that involves only Sc keeps its usual charge, though. Unpaired electrons are tried where one of those states has a level for them. A listed state needn't be the defect's stable one anywhere in the gap, and at a high charge may include carriers that the host traps beside it. A defect that rebuilds its bonds in a way that wasn't calculated may cost less, which would make a limit too hopeful. No group was calculated as an interstitial. The supercell has 50 atoms, and its images lie 10.0 Å apart. There, at one mean-value k-point, away from Γ, VASP relaxed 132 defect structures with PBEsol, and then, with r²SCAN+rVV10, each defect's best at each charge that it held. A relaxation stops, often at its first step in the second functional, once it is predicted to gain under 4 meV more in the first or 8 meV in the second, and that gain is counted. One that runs out of steps may have up to 50 meV left. The size correction (after Kumagai and Oba) uses a static permittivity of 7.0 to 15.7 by axis.", "A limit is the Fermi level at which the first of these native defects costs nothing, and says nothing of whether a dopant dissolves or is shallow.", "The remaining notes are on the crystal's structure and ground state.", "Without spin–orbit coupling, a narrow gap in r²SCAN+rVV10 of a compound of Sb, Te, Hg or Tl can be too wide as well as too narrow.", "With spin–orbit coupling a gap in r²SCAN+rVV10 is usually too narrow, so it needn't be nearer the real one than the gap without."], "values": {"host_band_gap_eV": 1.24, "p_type_limit_above_valence_band_eV": 0.05, "n_type_limit_below_conduction_band_eV": -0.47, "growth_for_these_limits": "the best for each doping"}, "structure": {"cell": {"a": 7.023, "c": 7.161}, "sites": [["Sc", "2c", "1/3", "2/3", 0], ["Si", "2e", 0, 0, 0.1596], ["Te", "6k", 0.3433, 0, 0.2591]], "relaxed_in": "r²SCAN+rVV10", "starting_structure": "a guess, made by putting other elements into another crystal's structure, and relaxing or resizing it with learned potentials"}, "ground_state": {"method": "r²SCAN+rVV10", "program": "our DFT code", "energy_above_hull_meV_per_atom": 0, "magnetic_order": "none"}, "notes_on_the_results": {"notes": ["Aligned by the mean electrostatic potential, HSE06's valence-band top lies 0.22 eV below r²SCAN+rVV10's, and its conduction-band bottom 0.20 eV above r²SCAN+rVV10's, whose gap is 0.82 eV with the supercell's settings. These values leave out spin–orbit coupling, which narrows the ground state's gap by 0.24 eV. The chemical potentials are bounded by the crystal's competing phases, calculated in our DFT code with r²SCAN+rVV10 at 0 K. Any lower form of its own formula is ignored.", "p-type limit: 0.05 eV, counted from the valence-band top into the gap. With the Fermi level there, interstitial Sc (3+) and Te on Sc (+) cost nothing. By HSE06's edges that is too near the edge to tell whether p-type doping is hindered. This is in the growth that favours p-type doping most, with chemical potentials, counted from the elements at 0 K, of −3.54 eV for Sc, −0.01 eV for Si and −0.16 eV for Te, in equilibrium with solid Si₂Te₃ from our own calculations. The limit depends on how stable solid Si₂Te₃ really is, for which only a predicted structure was used.", "In that growth, with the Fermi level at the valence-band top, the formation energies, in the order in which the donors would pin it, are −0.14 eV for interstitial Sc (3+), −0.05 eV for Te on Sc (+), 0.15 eV for Si on Sc (+), 0.57 eV for interstitial Si (2+), 0.69 eV for interstitial Sc (2+, spin 1/2), 1.73 eV for interstitial Te (4+), 1.75 eV for interstitial Si (4+), 1.56 eV for interstitial Si (3+, spin 1/2), 1.10 eV for Te on Si (2+), 1.72 eV for interstitial Te (3+, spin 1/2), 1.45 eV for the Te vacancy (2+), 2.51 eV for Sc on Te (3+), 1.70 eV for interstitial Te (2+), 2.38 eV for Si on Te (2+), 1.27 eV for Te on Si (+, spin 1/2), 1.54 eV for Sc on Si (+), 3.41 eV for Sc on Te (2+, spin 1/2), 8.72 eV for the Si₂Te₆ vacancy (5+, spin 1/2), 2.08 eV for interstitial Te (+, spin 1/2), 9.55 eV for the Si₂Te₆ vacancy (4+), 2.62 eV for Si on Te (+, spin 1/2) and 4.16 eV for Sc on Te (+). Where a defect costs more at a greater charge, by these energies it never takes that charge with the Fermi level in the gap. Interstitial Sc (3+) has 6 Te at 2.91 to 2.94 Å.", "n-type limit: −0.47 eV, counted from the conduction-band bottom into the gap, and so inside the band. Only with the Fermi level there would the Sc vacancy (3−) cost nothing. This is in the growth that favours n-type doping most, with chemical potentials, counted from the elements at 0 K, of −3.19 eV for Sc, 0.00 eV for Si and −0.28 eV for Te, in equilibrium with elemental Si and solid Sc₂Te₃ from the Materials Project.", "In that growth, with the Fermi level at the conduction-band bottom, the formation energies, in the order in which the acceptors would pin it, are 1.42 eV for the Sc vacancy (3−), 1.56 eV for the Si vacancy (3−, spin 1/2), 2.27 eV for the Si vacancy (4−), 1.16 eV for the Si vacancy (2−), 1.46 eV for the Sc vacancy (2−, spin 1/2), 0.85 eV for Si on Sc (−), 2.59 eV for interstitial Si (2−), 2.77 eV for Si on Te (2−), 1.56 eV for Sc on Si (−), 1.79 eV for the Si vacancy (−, spin 1/2), 2.56 eV for Si on Te (−, spin 1/2), 2.85 eV for interstitial Si (−, spin 1/2) and 5.52 eV for Sc on Te (−). Where a defect costs more at a greater charge, by these energies it never takes that charge with the Fermi level in the gap. Around the Sc vacancy (3−), its 6 nearest Te (at first 2.96 Å away) move about 0.05 Å outwards.", "The Si vacancy (2+), the Si vacancy (+), the Te vacancy (4+), the Te vacancy (3+), Sc on Si (3+), Sc on Si (2+), Sc on Te (5+), Sc on Te (4+), Si on Sc (3+), Si on Sc (2+), Si on Te (4+), Si on Te (3+), Te on Sc (3+), Te on Sc (2+), Te on Si (4+) and Te on Si (3+) are left out, since each doesn't hold that charge here, and takes electrons from the valence band or from distant atoms. The Si₂Te₆ vacancy (2+), the Te vacancy (2−), the Te vacancy (−), the Si₂Te₆ vacancy (2−), interstitial Si (4−), interstitial Si (3−), interstitial Te (2−), interstitial Te (−), Sc on Si (3−), Sc on Si (2−), Sc on Te (3−), Sc on Te (2−), Si on Sc (3−), Si on Sc (2−), Si on Te (4−), Si on Te (3−), Te on Sc (−), Te on Si (2−) and Te on Si (−) are left out, since each doesn't hold that charge here, and gives electrons to the conduction band or to distant atoms. Whether a defect holds a charge was tested only in PBEsol or r²SCAN, so a state that is left out might be held with the Fermi level between r²SCAN's band edge and HSE06's. Both limits lie beyond r²SCAN's own band edges, so such a state could pin the Fermi level sooner. A hole or an electron in a wide orbital that is made of a band's own states is taken to move with that band's edge from r²SCAN to HSE06. The formation energies above include that change, which is 0.40 eV for the Si₂Te₆ vacancy (4+), 0.20 eV for interstitial Sc (2+, spin 1/2), 0.20 eV for Sc on Te (2+, spin 1/2), 0.22 eV for Te on Si (+, spin 1/2), 0.22 eV for the Si vacancy (−, spin 1/2) and 0.40 eV for Sc on Te (−)."]}, "run_times": {"this_property": ["Our DFT code, r²SCAN single point, 2 runs (10 atoms): 10 s (150 k-points) and 14 s (4×4×4 k-mesh) on 4 vCPUs.", "Our DFT code, r²SCAN single point with band energies (10 atoms, 81 k-points, bands at 66 k-points): 8 s on 16 vCPUs (AMD EPYC).", "Our DFT code, r²SCAN single point with band energies, 4 runs (10 atoms): from 11 s (4×4×4 k-mesh, bands at 4 k-points) to 22 s (81 k-points, bands at 35 k-points) on 4 vCPUs, summing to 62 s.", "Our DFT code, HSE06 single point with band energies (10 atoms, 4×4×4 k-mesh, bands at 4 k-points): 1.7 min on 16 vCPUs (AMD EPYC).", "Our DFT code, r²SCAN DFPT Γ-point phonons, permittivity and Born charges with their ground state (10 atoms, 81 k-points, further k-points of its own for the field's response): 59 s on 16 vCPUs (AMD EPYC).", "pydefect, finite-size charge corrections, 168 runs: 2 to 4 s each on 4 vCPUs, summing to 6.8 min.", "Its runs, timed or not, include those on the perfect crystal, and any on an element, but not those behind its hull of competing phases."]}}